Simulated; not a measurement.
{"series": "Hyperfine couplings: oxygen vacancies in amorphous In–Ga–Zn oxide (In:Ga:Zn = 1:3:2)", "what_changes": "the site", "about": "These values are gathered from the members' own records, and the series may have further members that aren't given here. A pair of members is compared in the methods that have both. The methods disagree on it if two put it in opposite orders, each by more than any stated margin, and it's otherwise too close to tell if one is within that margin. Signs are counted likewise. A percentage is null where the mean size is within the margin. Agreement between methods doesn't show that they're right.", "quantities": [{"quantity": "the standard deviation of the whole ESR pattern at charge +1, in mT", "methods_and_checks": ["Plane-wave PAW DFT in VASP 6.6.1, with the potentials In_d, Ga_d_GW, Zn, O and H, at 450 eV, in a periodic amorphous cell of about 72 metal atoms, made self-consistent at the one k-point (¼, ¼, ¼). Each run begins with a rough one in PBEsol, which in a charged cell gives a BRMIX warning, as it starts from neutral atoms. Every run is a single point at a structure that r²SCAN relaxed in our DFT code, in a cell that a learned potential had quenched. A defect's structure is a minimum from a search about one site. It needn't be the lowest there, nor its charge the stable one. The cell has one defect for about 100 O, and a uniform background cancels any charge. Its O are matched to the perfect film's by the least movement, which also names any vacant site, and a distance from the defect is from the nearest of that site and its H. r²SCAN and LAK are meta-GGAs, and HSE06 is a screened hybrid. A hyperfine coupling, as ESR or ENDOR sees it, is between the cell's one unpaired electron and a nucleus, with the atoms at rest, scalar relativity and no spin–orbit coupling. It has an isotropic (Fermi contact) part and a dipolar one, and its principal values include both. The core's polarisation is included for O, and left out for the metals. The nuclear g-factors are 5.586 for ¹H, −0.758 for ¹⁷O, 1.231 for ¹¹⁵In, 1.344 for ⁶⁹Ga and 0.350 for ⁶⁷Zn, from PySCF's table. An atom's spin is that within its own sphere, so the atoms' spins add up to less than one, and H's small sphere holds only about 37% of a neutral H atom's. The spread is the share of the atoms over which the spin lies, by the participation ratio of their spins' sizes. The pattern's standard deviation is that in field of all the ESR lines together, resolved splittings included, from the couplings of all the cell's In, Ga and H, taken as those isotopes, over all directions, at a g of 2 and in a much greater field. It isn't one line's width, and where one nucleus gives most of it, ESR may see separate lines. In, Ga and Zn count as bonded to O within 2.65, 2.35 and 2.5 Å, and to H within 2.45, 2.2 and 2.25, and H to O within 1.3. Such a form is almost never the stable one, and many sites have none. Of about 2,100, 99% lay over the mean of the two neighbouring charges in HSE06, and a neutral H atom by 1.7 to 3.2 eV. In eight small radicals in r²SCAN, each element's largest principal values were on average within 3% of those of PySCF with all electrons. In another, whose spin lies in a p orbital of O, r²SCAN's isotropic part there was 50% too large, and HSE06's 4%. At a Zn with spin in its d shell, the core's term that is left out can exceed the isotropic coupling. In six defects' cells in r²SCAN, four k-points moved the largest isotropic coupling by at most 3%, though in three the gap closed, so a larger cell, which wasn't tried, might not hold the electron so. LAK's and HSE06's values are at r²SCAN's structure, and would differ at their own. No second code has repeated a film. Against the largest principal values at ten nuclei, of interstitial Zn in ZnSe, H in CaF₂, muonium in MgO and the radicals ZnH, GaO and InO, HSE06's median miss was 5%, with eight within 30%, which passes our bars of 15% and three quarters. r²SCAN's was 5%, and LAK's 6%. But the only Ga and In among them, in GaO and InO, were 46 and 68% too small in HSE06, 30 and 44% in r²SCAN, and 10 and 12% in LAK. We found no measured coupling of a vacancy, or in a film."], "members": [{"member": "cell 1, site 112", "r²SCAN": 50.7, "LAK": 50.0, "HSE06": 50.4}, {"member": "cell 1, site 116", "r²SCAN": 37.2, "LAK": 35.5, "HSE06": 36.9}, {"member": "cell 1, site 145", "note": "Its form lies over another that a wider search found at its site.", "r²SCAN": 257.4, "LAK": 252.2, "HSE06": 277.4}, {"member": "cell 1, site 145, from a later search", "note": "Its form is shallow in r²SCAN, and may ionise in a larger cell.", "r²SCAN": 111.8, "LAK": 115.8, "HSE06": 116.5}, {"member": "cell 1, site 87", "r²SCAN": 411.6, "LAK": 410.8, "HSE06": 427.0}, {"member": "cell 2, site 112", "r²SCAN": 79.0, "LAK": 81.3, "HSE06": 80.5}, {"member": "cell 2, site 142", "r²SCAN": 46.5, "LAK": 46.3, "HSE06": 46.3}, {"member": "cell 2, site 167", "note": "Its form is shallow in r²SCAN, and may ionise in a larger cell.", "r²SCAN": 232.3, "LAK": 225.5, "HSE06": 264.7}, {"member": "cell 3, site 119", "r²SCAN": 68.3, "LAK": 70.0, "HSE06": 70.1}, {"member": "cell 3, site 142", "r²SCAN": 305.4, "LAK": 305.3, "HSE06": 326.2}, {"member": "cell 3, site 156", "note": "Its form lies over another that a wider search found at its site.", "r²SCAN": 60.5, "LAK": 61.1, "HSE06": 60.2}, {"member": "cell 3, site 156, from a later search", "r²SCAN": 117.8, "LAK": 122.3, "HSE06": 121.6}, {"member": "cell 3, site 72", "r²SCAN": 84.7, "LAK": 86.1, "HSE06": 85.6}, {"member": "cell 4, site 126", "r²SCAN": 83.4, "LAK": 86.1, "HSE06": 84.0}, {"member": "cell 4, site 130", "note": "Its form lies over another that a wider search found at its site.", "r²SCAN": 61.2, "LAK": 61.6, "HSE06": 61.5}, {"member": "cell 4, site 130, from a later search", "r²SCAN": 61.3, "LAK": 61.9, "HSE06": 61.8}, {"member": "cell 4, site 157", "r²SCAN": 48.4, "LAK": 47.4, "HSE06": 48.1}, {"member": "cell 5, site 123", "note": "Its form is shallow in r²SCAN, and may ionise in a larger cell.", "r²SCAN": 495.9, "LAK": 486.4, "HSE06": 548.1}, {"member": "cell 5, site 165", "note": "Its form lies over another that a wider search found at its site.", "r²SCAN": 34.9, "LAK": 33.5, "HSE06": 35.7}, {"member": "cell 5, site 165, from a later search", "r²SCAN": 50.9, "LAK": 50.3, "HSE06": 51.4}, {"member": "cell 5, site 78", "r²SCAN": 109.8, "LAK": 114.5, "HSE06": 112.6}, {"member": "cell 6, site 100", "r²SCAN": 325.6, "LAK": 322.4, "HSE06": 352.4}, {"member": "cell 6, site 122", "note": "Its form lies over another that a wider search found at its site.", "r²SCAN": 88.8, "LAK": 93.4, "HSE06": 91.1}, {"member": "cell 6, site 122, from a later search", "r²SCAN": 90.2, "LAK": 95.3, "HSE06": 94.2}, {"member": "cell 6, site 134", "note": "Its form lies over another that a wider search found at its site.", "r²SCAN": 43.6, "LAK": 42.8, "HSE06": 42.4}, {"member": "cell 6, site 134, from a later search", "r²SCAN": 65.7, "LAK": 66.9, "HSE06": 67.2}, {"member": "cell 6, site 142", "r²SCAN": 82.4, "LAK": 84.9, "HSE06": 84.0}, {"member": "cell 7, site 104", "note": "Its form lies over another that a wider search found at its site.", "r²SCAN": 47.4, "LAK": 47.3, "HSE06": 49.2}, {"member": "cell 7, site 104, from a later search", "r²SCAN": 121.1, "LAK": 124.1, "HSE06": 125.4}, {"member": "cell 7, site 116", "note": "Its form lies over another that a wider search found at its site.", "r²SCAN": 371.8, "LAK": 372.2, "HSE06": 386.0}, {"member": "cell 7, site 116, from a later search", "r²SCAN": 381.6, "LAK": 378.6, "HSE06": 407.7}, {"member": "cell 7, site 80", "r²SCAN": 448.1, "LAK": 444.0, "HSE06": 467.6}, {"member": "cell 8, site 108", "r²SCAN": 37.5, "LAK": 37.4, "HSE06": 40.7}, {"member": "cell 8, site 142", "r²SCAN": 80.7, "LAK": 82.2, "HSE06": 82.2}, {"member": "cell 8, site 146", "r²SCAN": 250.1, "LAK": 239.6, "HSE06": 270.9}, {"member": "cell 8, site 94", "r²SCAN": 46.8, "LAK": 46.6, "HSE06": 47.8}], "agreement": {"margin": 1.0, "all methods": {"on_each_member's_sign": {"agree": 36, "disagree": 0}, "on_each_pair's_order": {"agree": 617, "disagree": 0, "too_close_to_tell": 13}}, "LAK against r²SCAN": {"on_each_member's_sign": {"agree": 36, "disagree": 0}, "on_each_pair's_order": {"agree": 617, "disagree": 0, "too_close_to_tell": 13}, "mean_difference": -0.244, "mean_absolute_difference_as_percent_of_the_mean_size": 1.7, "mean_absolute_difference_in_changes_between_members_as_percent_of_their_mean_size": 2.8}, "HSE06 against r²SCAN": {"on_each_member's_sign": {"agree": 36, "disagree": 0}, "on_each_pair's_order": {"agree": 619, "disagree": 0, "too_close_to_tell": 11}, "mean_difference": 7.92, "mean_absolute_difference_as_percent_of_the_mean_size": 5.5, "mean_absolute_difference_in_changes_between_members_as_percent_of_their_mean_size": 8.3}}}, {"quantity": "⁶⁹Ga's isotropic coupling at the metal with the most spin at charge +1, in MHz", "methods_and_checks": ["Plane-wave PAW DFT in VASP 6.6.1, with the potentials In_d, Ga_d_GW, Zn, O and H, at 450 eV, in a periodic amorphous cell of about 72 metal atoms, made self-consistent at the one k-point (¼, ¼, ¼). Each run begins with a rough one in PBEsol, which in a charged cell gives a BRMIX warning, as it starts from neutral atoms. Every run is a single point at a structure that r²SCAN relaxed in our DFT code, in a cell that a learned potential had quenched. A defect's structure is a minimum from a search about one site. It needn't be the lowest there, nor its charge the stable one. The cell has one defect for about 100 O, and a uniform background cancels any charge. Its O are matched to the perfect film's by the least movement, which also names any vacant site, and a distance from the defect is from the nearest of that site and its H. r²SCAN and LAK are meta-GGAs, and HSE06 is a screened hybrid. A hyperfine coupling, as ESR or ENDOR sees it, is between the cell's one unpaired electron and a nucleus, with the atoms at rest, scalar relativity and no spin–orbit coupling. It has an isotropic (Fermi contact) part and a dipolar one, and its principal values include both. The core's polarisation is included for O, and left out for the metals. The nuclear g-factors are 5.586 for ¹H, −0.758 for ¹⁷O, 1.231 for ¹¹⁵In, 1.344 for ⁶⁹Ga and 0.350 for ⁶⁷Zn, from PySCF's table. An atom's spin is that within its own sphere, so the atoms' spins add up to less than one, and H's small sphere holds only about 37% of a neutral H atom's. The spread is the share of the atoms over which the spin lies, by the participation ratio of their spins' sizes. The pattern's standard deviation is that in field of all the ESR lines together, resolved splittings included, from the couplings of all the cell's In, Ga and H, taken as those isotopes, over all directions, at a g of 2 and in a much greater field. It isn't one line's width, and where one nucleus gives most of it, ESR may see separate lines. In, Ga and Zn count as bonded to O within 2.65, 2.35 and 2.5 Å, and to H within 2.45, 2.2 and 2.25, and H to O within 1.3. Such a form is almost never the stable one, and many sites have none. Of about 2,100, 99% lay over the mean of the two neighbouring charges in HSE06, and a neutral H atom by 1.7 to 3.2 eV. In eight small radicals in r²SCAN, each element's largest principal values were on average within 3% of those of PySCF with all electrons. In another, whose spin lies in a p orbital of O, r²SCAN's isotropic part there was 50% too large, and HSE06's 4%. At a Zn with spin in its d shell, the core's term that is left out can exceed the isotropic coupling. In six defects' cells in r²SCAN, four k-points moved the largest isotropic coupling by at most 3%, though in three the gap closed, so a larger cell, which wasn't tried, might not hold the electron so. LAK's and HSE06's values are at r²SCAN's structure, and would differ at their own. No second code has repeated a film. Against the largest principal values at ten nuclei, of interstitial Zn in ZnSe, H in CaF₂, muonium in MgO and the radicals ZnH, GaO and InO, HSE06's median miss was 5%, with eight within 30%, which passes our bars of 15% and three quarters. r²SCAN's was 5%, and LAK's 6%. But the only Ga and In among them, in GaO and InO, were 46 and 68% too small in HSE06, 30 and 44% in r²SCAN, and 10 and 12% in LAK. We found no measured coupling of a vacancy, or in a film."], "members": [{"member": "cell 1, site 112, Ga 26 (3 O)", "r²SCAN": 948.0, "LAK": 943.0, "HSE06": 946.0}, {"member": "cell 1, site 116, Ga 21 (3 O)", "r²SCAN": 677.0, "LAK": 656.0, "HSE06": 679.0}, {"member": "cell 1, site 145, from a later search, Ga 39 (3 O)", "note": "Its form is shallow in r²SCAN, and may ionise in a larger cell.", "r²SCAN": 2600.0, "LAK": 2771.0, "HSE06": 2773.0}, {"member": "cell 2, site 112, Ga 47 (3 O)", "r²SCAN": 1953.0, "LAK": 2016.0, "HSE06": 1989.0}, {"member": "cell 2, site 142, Ga 42 (3 O)", "r²SCAN": 822.0, "LAK": 823.0, "HSE06": 824.0}, {"member": "cell 3, site 119, Ga 46 (3 O)", "r²SCAN": 1684.0, "LAK": 1737.0, "HSE06": 1736.0}, {"member": "cell 3, site 156, Ga 13 (3 O)", "note": "Its form lies over another that a wider search found at its site.", "r²SCAN": 1467.0, "LAK": 1485.0, "HSE06": 1452.0}, {"member": "cell 3, site 156, from a later search, Ga 13 (3 O)", "r²SCAN": 2938.0, "LAK": 3053.0, "HSE06": 3038.0}, {"member": "cell 3, site 72, Ga 15 (3 O)", "r²SCAN": 1948.0, "LAK": 2076.0, "HSE06": 1971.0}, {"member": "cell 4, site 126, Ga 37 (3 O)", "r²SCAN": 2081.0, "LAK": 2149.0, "HSE06": 2098.0}, {"member": "cell 4, site 130, Ga 40 (3 O)", "note": "Its form lies over another that a wider search found at its site.", "r²SCAN": 1522.0, "LAK": 1534.0, "HSE06": 1533.0}, {"member": "cell 4, site 130, from a later search, Ga 40 (3 O)", "r²SCAN": 1526.0, "LAK": 1539.0, "HSE06": 1539.0}, {"member": "cell 4, site 157, Ga 13 (3 O)", "r²SCAN": 1027.0, "LAK": 1031.0, "HSE06": 1034.0}, {"member": "cell 5, site 165, Ga 44 (3 O)", "note": "Its form lies over another that a wider search found at its site.", "r²SCAN": 858.0, "LAK": 829.0, "HSE06": 879.0}, {"member": "cell 5, site 165, from a later search, Ga 36 (3 O)", "r²SCAN": 1118.0, "LAK": 1116.0, "HSE06": 1125.0}, {"member": "cell 5, site 78, Ga 28 (3 O)", "r²SCAN": 2740.0, "LAK": 2860.0, "HSE06": 2812.0}, {"member": "cell 6, site 122, Ga 34 (3 O)", "note": "Its form lies over another that a wider search found at its site.", "r²SCAN": 2212.0, "LAK": 2331.0, "HSE06": 2275.0}, {"member": "cell 6, site 122, from a later search, Ga 34 (3 O)", "r²SCAN": 2249.0, "LAK": 2381.0, "HSE06": 2352.0}, {"member": "cell 6, site 134, Ga 15 (3 O)", "note": "Its form lies over another that a wider search found at its site.", "r²SCAN": 973.0, "LAK": 961.0, "HSE06": 937.0}, {"member": "cell 6, site 134, from a later search, Ga 16 (3 O)", "r²SCAN": 1627.0, "LAK": 1663.0, "HSE06": 1669.0}, {"member": "cell 6, site 142, Ga 32 (3 O)", "r²SCAN": 2008.0, "LAK": 2084.0, "HSE06": 2058.0}, {"member": "cell 7, site 104, Ga 37 (3 O)", "note": "Its form lies over another that a wider search found at its site.", "r²SCAN": 1019.0, "LAK": 1017.0, "HSE06": 1045.0}, {"member": "cell 7, site 104, from a later search, Ga 32 (3 O)", "r²SCAN": 2949.0, "LAK": 3050.0, "HSE06": 3077.0}, {"member": "cell 8, site 108, Ga 28 (3 O)", "r²SCAN": 933.0, "LAK": 931.0, "HSE06": 1013.0}, {"member": "cell 8, site 142, Ga 42 (3 O)", "r²SCAN": 1953.0, "LAK": 1999.0, "HSE06": 1987.0}, {"member": "cell 8, site 94, Ga 43 (3 O)", "r²SCAN": 959.0, "LAK": 968.0, "HSE06": 974.0}], "agreement": {"margin": 10.0, "all methods": {"on_each_member's_sign": {"agree": 26, "disagree": 0}, "on_each_pair's_order": {"agree": 312, "disagree": 7, "too_close_to_tell": 6}}, "LAK against r²SCAN": {"on_each_member's_sign": {"agree": 26, "disagree": 0}, "on_each_pair's_order": {"agree": 316, "disagree": 0, "too_close_to_tell": 9}, "mean_difference": 46.6, "mean_absolute_difference_as_percent_of_the_mean_size": 3.2, "mean_absolute_difference_in_changes_between_members_as_percent_of_their_mean_size": 8.1}, "HSE06 against r²SCAN": {"on_each_member's_sign": {"agree": 26, "disagree": 0}, "on_each_pair's_order": {"agree": 315, "disagree": 4, "too_close_to_tell": 6}, "mean_difference": 39.4, "mean_absolute_difference_as_percent_of_the_mean_size": 2.6, "mean_absolute_difference_in_changes_between_members_as_percent_of_their_mean_size": 6.4}}}, {"quantity": "¹¹⁵In's isotropic coupling at the metal with the most spin at charge +1, in MHz", "methods_and_checks": ["Plane-wave PAW DFT in VASP 6.6.1, with the potentials In_d, Ga_d_GW, Zn, O and H, at 450 eV, in a periodic amorphous cell of about 72 metal atoms, made self-consistent at the one k-point (¼, ¼, ¼). Each run begins with a rough one in PBEsol, which in a charged cell gives a BRMIX warning, as it starts from neutral atoms. Every run is a single point at a structure that r²SCAN relaxed in our DFT code, in a cell that a learned potential had quenched. A defect's structure is a minimum from a search about one site. It needn't be the lowest there, nor its charge the stable one. The cell has one defect for about 100 O, and a uniform background cancels any charge. Its O are matched to the perfect film's by the least movement, which also names any vacant site, and a distance from the defect is from the nearest of that site and its H. r²SCAN and LAK are meta-GGAs, and HSE06 is a screened hybrid. A hyperfine coupling, as ESR or ENDOR sees it, is between the cell's one unpaired electron and a nucleus, with the atoms at rest, scalar relativity and no spin–orbit coupling. It has an isotropic (Fermi contact) part and a dipolar one, and its principal values include both. The core's polarisation is included for O, and left out for the metals. The nuclear g-factors are 5.586 for ¹H, −0.758 for ¹⁷O, 1.231 for ¹¹⁵In, 1.344 for ⁶⁹Ga and 0.350 for ⁶⁷Zn, from PySCF's table. An atom's spin is that within its own sphere, so the atoms' spins add up to less than one, and H's small sphere holds only about 37% of a neutral H atom's. The spread is the share of the atoms over which the spin lies, by the participation ratio of their spins' sizes. The pattern's standard deviation is that in field of all the ESR lines together, resolved splittings included, from the couplings of all the cell's In, Ga and H, taken as those isotopes, over all directions, at a g of 2 and in a much greater field. It isn't one line's width, and where one nucleus gives most of it, ESR may see separate lines. In, Ga and Zn count as bonded to O within 2.65, 2.35 and 2.5 Å, and to H within 2.45, 2.2 and 2.25, and H to O within 1.3. Such a form is almost never the stable one, and many sites have none. Of about 2,100, 99% lay over the mean of the two neighbouring charges in HSE06, and a neutral H atom by 1.7 to 3.2 eV. In eight small radicals in r²SCAN, each element's largest principal values were on average within 3% of those of PySCF with all electrons. In another, whose spin lies in a p orbital of O, r²SCAN's isotropic part there was 50% too large, and HSE06's 4%. At a Zn with spin in its d shell, the core's term that is left out can exceed the isotropic coupling. In six defects' cells in r²SCAN, four k-points moved the largest isotropic coupling by at most 3%, though in three the gap closed, so a larger cell, which wasn't tried, might not hold the electron so. LAK's and HSE06's values are at r²SCAN's structure, and would differ at their own. No second code has repeated a film. Against the largest principal values at ten nuclei, of interstitial Zn in ZnSe, H in CaF₂, muonium in MgO and the radicals ZnH, GaO and InO, HSE06's median miss was 5%, with eight within 30%, which passes our bars of 15% and three quarters. r²SCAN's was 5%, and LAK's 6%. But the only Ga and In among them, in GaO and InO, were 46 and 68% too small in HSE06, 30 and 44% in r²SCAN, and 10 and 12% in LAK. We found no measured coupling of a vacancy, or in a film."], "members": [{"member": "cell 1, site 145, In 3 (4 O)", "note": "Its form lies over another that a wider search found at its site.", "r²SCAN": 2488.0, "LAK": 2437.0, "HSE06": 2685.0}, {"member": "cell 1, site 87, In 9 (4 O)", "r²SCAN": 3877.0, "LAK": 3895.0, "HSE06": 4021.0}, {"member": "cell 2, site 167, In 4 (5 O)", "note": "Its form is shallow in r²SCAN, and may ionise in a larger cell.", "r²SCAN": 2252.0, "LAK": 2190.0, "HSE06": 2573.0}, {"member": "cell 3, site 142, In 9 (3 O)", "r²SCAN": 2973.0, "LAK": 2971.0, "HSE06": 3175.0}, {"member": "cell 5, site 123, In 3 (4 O)", "note": "Its form is shallow in r²SCAN, and may ionise in a larger cell.", "r²SCAN": 4822.0, "LAK": 4731.0, "HSE06": 5333.0}, {"member": "cell 6, site 100, In 11 (5 O)", "r²SCAN": 3169.0, "LAK": 3139.0, "HSE06": 3431.0}, {"member": "cell 7, site 116, In 4 (4 O)", "note": "Its form lies over another that a wider search found at its site.", "r²SCAN": 3622.0, "LAK": 3625.0, "HSE06": 3759.0}, {"member": "cell 7, site 116, from a later search, In 4 (5 O)", "r²SCAN": 3681.0, "LAK": 3663.0, "HSE06": 3942.0}, {"member": "cell 7, site 80, In 8 (4 O)", "r²SCAN": 4344.0, "LAK": 4311.0, "HSE06": 4535.0}, {"member": "cell 8, site 146, In 11 (5 O)", "r²SCAN": 2425.0, "LAK": 2327.0, "HSE06": 2631.0}], "agreement": {"margin": 10.0, "all methods": {"on_each_member's_sign": {"agree": 10, "disagree": 0}, "on_each_pair's_order": {"agree": 45, "disagree": 0}}, "LAK against r²SCAN": {"on_each_member's_sign": {"agree": 10, "disagree": 0}, "on_each_pair's_order": {"agree": 45, "disagree": 0}, "mean_difference": -36.4, "mean_absolute_difference_as_percent_of_the_mean_size": 1.2, "mean_absolute_difference_in_changes_between_members_as_percent_of_their_mean_size": 4.6}, "HSE06 against r²SCAN": {"on_each_member's_sign": {"agree": 10, "disagree": 0}, "on_each_pair's_order": {"agree": 45, "disagree": 0}, "mean_difference": 243.0, "mean_absolute_difference_as_percent_of_the_mean_size": 7.2, "mean_absolute_difference_in_changes_between_members_as_percent_of_their_mean_size": 11.2}}}]}